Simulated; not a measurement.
{"reaction": "InH2(NMe2) → InH2 + NMe2", "what": "Loss of NMe2 from (dimethylamido)dihydridoindium as a radical, in the gas", "ligands": {"NMe2": "dimethylamido"}, "about": "Each species is calculated as one uncharged molecule in vacuum, in its lowest form found, whatever its form in a real solid, liquid or vapour. Molecules are chosen to fill series, and some have never been made.", "series": ["Loss of NMe2 from MH2(NMe2) as a radical, in the gas", "Loss of X from InH2X as a radical, in the gas", "Loss of NMe2 from In(NMe2)Z2 as a radical, in the gas", "Loss of NMe2 from In(NMe2)ₙH₃₋ₙ as a radical, in the gas"], "method": {"program": "The DFT code, in Gaussian basis sets, with all electrons and scalar relativity (X2C).", "structures": "Shapes, conformers and spins were searched with the learned potential OrbMol-v2. The lowest few of each spin were then relaxed in PBE0-D3(BJ), which also gave the harmonic vibrations. That used x2c-TZVPPall on C and H, and the energies' basis on other atoms.", "energies": "Single points on those structures, each with a search for lower electronic states, in x2c-TZVPPall (quadruple zeta from K on) with added diffuse functions, and with no counterpoise correction. Open shells are unrestricted, and so is a singlet where that lowers it. Each species has the spin that is lowest in ωB97M-V, which is the main method. ωB97M(2) is a double hybrid.", "CCSD(T)": "On restricted Hartree–Fock orbitals, in x2c-TZVPPall, plus MP2's change on going to x2c-QZVPPall with added diffuse functions. Hf to Hg instead have cc-pwCVTZ-PP and cc-pwCVQZ-PP, with core potentials. The valence is correlated, with any shells just under it, and the rest is frozen. It isn't extrapolated to a complete basis.", "thermal_terms": "An ideal gas at 1 bar, of rigid rotors with PBE0-D3(BJ)'s unscaled harmonic vibrations. The entropy of modes under about 100 cm⁻¹ is damped by Grimme's formula. Only one conformer counts, so entropies and free energies of floppy molecules are rough. All the methods share these terms, and the spin–orbit shift.", "charges_and_bond_orders": "Intrinsic charges and spin populations come from the DFT code's own form of intrinsic atomic orbitals, and bond orders are Wiberg–Mayer indices in similar orbitals.", "spin_orbit_coupling": "Its shift is that of self-consistent two-component PBE0, in a triple-zeta basis with spin–orbit core potentials on heavy atoms. A light degenerate radical has its first-order lowering instead, and a free F, Cl or Br atom has its hydride's shift plus that lowering (an atom's from the DFT code's built-in PBE atom)."}, "check_against_measurements": "This reaction counts as unchecked, as the check had too few cases like it. On 36 measured main-group bond enthalpies (nearly all to H, halogens or alkyls, and none of them to Ga or In), ωB97M-V is off by a mean of 10 kJ/mol (3.1%), and passes the marks that were set beforehand.", "check_of_the_search": "Of 139 random reactions that were searched again, with 2.5 times the effort and other random starts, 0 of 263 species and 2 of 32 saddles came out over 4 kJ/mol lower. The largest fall in a barrier was 41 kJ/mol (13%). The reaction enthalpies moved by a mean of 0.1 kJ/mol (0.04%). That leaves out 1 whose repeat hadn't ended.", "products_less_reactants": {"enthalpy_at_298_K_kJ_per_mol": {"ωB97M-V": 266.3, "PBE0-D3(BJ)": 253.0, "r²SCAN-D4": 243.5, "ωB97M(2)": 276.0, "CCSD(T)": 274.9}, "agreement": "The 5 values agree on its sign. They span 32 kJ/mol, or 12% of ωB97M-V's.", "its_parts_kJ_per_mol": {"ωB97M-V electronic energy": 280.9, "spin–orbit shift": -0.3, "PBE0-D3(BJ) zero-point energy": -18.8, "heating to 298 K": 4.5}, "PBE0-D3(BJ)_entropy_at_298_K_J_per_mol_K": 175, "ωB97M-V_Gibbs_energy_at_1_bar_kJ_per_mol": {"298 K": 214, "500 K": 180, "700 K": 146}, "D3(BJ)_dispersion's_part_of_PBE0's_value_kJ_per_mol": 7.9}, "the_broken_bond_in_PBE0-D3(BJ)": {"ligand": "NMe2", "distances_Å": {"In–N": 2.019}, "bond_order": 0.99, "relaxed_force_constant_N_per_m": 294, "ligand's_intrinsic_charge_e": -0.33, "ligand's_Bader_charge_e": -0.53, "electronic_energy_to_part_the_unrelaxed_fragments_kJ_per_mol": 272, "their_relaxation_afterwards_kJ_per_mol": {"the rest": -5, "the ligand": -1}}, "ceilings_on_the_rate": {"method": "A rough ceiling, as no path was searched: the equilibrium constant, times the rate at which the two products would rejoin if every collision of hard spheres 5 Å across did so, and at most kT/h. A barrier to rejoining, a change of spin or the need to line up makes the real rate lower, perhaps by powers of ten. It's the forward rate alone, in the high-pressure limit, so a small molecule at a reactor's pressure can be far slower, and a surface far faster. The rates aren't checked against measurements, and an error of 10 kJ/mol changes one 8-fold at 300 °C. The methods share their entropies, whose error can be tenfold too, and isn't in the spread.", "200 °C": {"log10_of_the_rate_per_s": {"ωB97M-V": -10.5, "PBE0-D3(BJ)": -9.0, "r²SCAN-D4": -8.0, "ωB97M(2)": -11.6, "CCSD(T)": -11.4}, "spread_across_methods_in_powers_of_ten": 3.6, "in_ωB97M-V": {"set_by": "the products' parting", "ΔH_kJ_per_mol": 265, "log10_of_the_prefactor_of_exp(−ΔH/RT)_per_s": 18.8}}, "300 °C": {"log10_of_the_rate_per_s": {"ωB97M-V": -5.5, "PBE0-D3(BJ)": -4.2, "r²SCAN-D4": -3.4, "ωB97M(2)": -6.3, "CCSD(T)": -6.2}, "spread_across_methods_in_powers_of_ten": 3.0, "in_ωB97M-V": {"set_by": "the products' parting", "ΔH_kJ_per_mol": 264, "log10_of_the_prefactor_of_exp(−ΔH/RT)_per_s": 18.6}}, "400 °C": {"log10_of_the_rate_per_s": {"ωB97M-V": -1.9, "PBE0-D3(BJ)": -0.9, "r²SCAN-D4": -0.2, "ωB97M(2)": -2.7, "CCSD(T)": -2.6}, "spread_across_methods_in_powers_of_ten": 2.5, "in_ωB97M-V": {"set_by": "the products' parting", "ΔH_kJ_per_mol": 263, "log10_of_the_prefactor_of_exp(−ΔH/RT)_per_s": 18.5}}}, "species": [{"species": "InH2(NMe2)", "name": "(dimethylamido)dihydridoindium", "formula": "C2H8InN", "spin": "singlet", "starts_relaxed": {"by the learned potential": 24, "by DFT, until clearly higher": 1}, "in_PBE0-D3(BJ)": {"bonds_to_the_centre": [{"ligand": "H", "count": 2, "distances_Å": {"In–H": 1.713}, "bond_order": 0.93, "relaxed_force_constant_N_per_m": 195, "ligand's_intrinsic_charge_e": -0.17}, {"ligand": "NMe2", "count": 1, "distances_Å": {"In–N": 2.019}, "bond_order": 0.99, "relaxed_force_constant_N_per_m": 294, "ligand's_intrinsic_charge_e": -0.33}], "angles_degrees": {"H–In–H": [132], "H–In–N": [114]}, "centre's_charge_e": {"intrinsic": 0.67, "Bader": 1.22}, "dipole_moment_D": 0.08, "highest_filled_level_eV": -5.96, "orbital_gap_eV": 4.72, "zero_point_energy_kJ_per_mol": 245.0, "entropy_at_298_K_J_per_mol_K": 339, "strongest_harmonic_infrared_bands_[cm⁻¹,km/mol]": [[518, 86], [1013, 88], [1846, 310], [2962, 267], [2988, 113]], "atoms_Å": "In 0.000 0.000 0.000; H 0.595 0.325 1.573; H -1.587 -0.175 -0.620; C 1.189 -0.495 -2.778; N 1.448 -0.216 -1.391; C 2.854 -0.112 -1.106; H 0.117 -0.569 -2.970; H 1.652 -1.441 -3.097; H 1.592 0.293 -3.434; H 3.390 -1.040 -1.354; H 3.025 0.098 -0.049; H 3.328 0.693 -1.688"}}, {"species": "InH2", "name": "indium dihydride", "formula": "H2In", "spin": "doublet", "⟨S²⟩_in_ωB97M-V": 0.753, "starts_relaxed": {"by the learned potential": 8, "by DFT, until clearly higher": 3}, "in_PBE0-D3(BJ)": {"bonds_to_the_centre": [{"ligand": "H", "count": 2, "distances_Å": {"In–H": 1.758}, "bond_order": 0.94, "relaxed_force_constant_N_per_m": 160, "ligand's_intrinsic_charge_e": -0.17}], "angles_degrees": {"H–In–H": [121]}, "centre's_charge_e": {"intrinsic": 0.35, "Bader": 0.72}, "centre's_intrinsic_spin_population": 0.8, "dipole_moment_D": 0.42, "highest_filled_level_eV": -5.42, "orbital_gap_eV": 2.86, "zero_point_energy_kJ_per_mol": 23.4, "entropy_at_298_K_J_per_mol_K": 234, "strongest_harmonic_infrared_bands_[cm⁻¹,km/mol]": [[605, 144], [1625, 130], [1686, 473]], "atoms_Å": "In 0.000 0.000 0.000; H 0.752 0.451 -1.524; H 0.871 -0.969 1.181"}}, {"species": "NMe2", "name": "dimethylaminyl radical", "formula": "C2H6N", "smiles": "C[N]C", "spin": "doublet", "⟨S²⟩_in_ωB97M-V": 0.754}], "run_times": ["search over shapes, conformers and spins, with the learned potential OrbMol-v2, 3 runs (3 to 12 atoms): 9 to 51 s each on 4 vCPUs (AMD EPYC).", "PBE0-D3(BJ) relaxations and vibrations, in the DFT code, 3 runs (3 to 12 atoms): 16 to 162 s each on 4 vCPUs (AMD EPYC).", "single points in four functionals, with PBE0's charges and bond orders, in the DFT code, 3 runs (3 to 12 atoms): 19 to 98 s each on 4 vCPUs (AMD EPYC).", "PBE0 single points without and with spin–orbit coupling, in the DFT code, 3 runs (3 to 12 atoms): 9 to 23 s each on 4 vCPUs (AMD EPYC).", "CCSD(T) in a triple-zeta basis, and MP2 in a quadruple-zeta one, in the DFT code (12 atoms): 45 s on 16 vCPUs (AMD EPYC).", "CCSD(T) in a triple-zeta basis, and MP2 in a quadruple-zeta one, in the DFT code (3 atoms): 17 s on 4 vCPUs (AMD EPYC).", "CCSD(T) in a triple-zeta basis, and MP2 in a quadruple-zeta one, in the DFT code (9 atoms): 28 s on 8 vCPUs (AMD EPYC).", "PBE0-D3(BJ) single points of the two unrelaxed fragments, in the DFT code (3 atoms): 9 s on 4 vCPUs (AMD EPYC)."]}